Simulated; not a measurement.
{"formula": "BaSe", "space_group": "Fm-3m", "property": "relaxed structure and ground state", "method": {"name": "SCAN", "program": "VASP 6.6.1", "in_general": "The crystal is relaxed with density functional theory in VASP, a plane-wave PAW code, using SCAN, a meta-GGA functional, with spin. DFT starts from a learned potential's guess (PET-MAD or PET-OMat) where that lies near the starting structure, and from the starting structure too where the guess goes far. A few collinear magnetic orders are tried wherever a moment survives, and the relaxation keeps the starting symmetry unless such an order lowers it. All this is at 0 K, for perfectly ordered crystals, without zero-point energy, spin–orbit coupling, a Hubbard U or long-range dispersion forces. VASP gives the energies, forces and stresses, and our own optimiser moves the atoms and the cell, with the stress corrected for the finite cutoff."}, "values": {"volume_Å3_per_atom": 36.55, "density_g_per_cm3": 4.91, "formation_energy_eV_per_atom": -2.351, "band_gap_eV": 2.37, "least_direct_gap_eV": 2.58, "magnetic_order": "none"}, "structure": {"cell": {"a": 6.637}, "sites": [["Ba", "4a", 0, 0, 0], ["Se", "4b", 0.5, 0.5, 0.5]], "relaxed_in": "SCAN", "starting_structure": "a measured one from the Crystallography Open Database", "before_relaxation": {"space_group": "Fm-3m", "cell": {"a": 6.6}, "sites": [["Ba", "4a", 0, 0, 0], ["Se", "4b", 0.5, 0.5, 0.5]]}}, "measured": ["Measured at an unlisted temperature: a = 6.600 Å (Wyckoff, Crystal Structures, volume 1, 1963; COD 9008601). The relaxed volume is 1.7% larger."], "notes_on_the_results": {"notes": ["Relaxed BaSe: space group Fm-3m, 2 atoms in the primitive cell, 36.55 Å³ per atom, 4.91 g/cm³", "Neighbours: Ba has 6 Se at 3.32 Å [BaSe₆ octahedron]. Se has 6 Ba at 3.32 Å.", "Formation energy: −2.351 eV per atom, from bcc Ba (space group Im-3m) and trigonal Se (space group P3_121).", "Magnetism: no moments survive from a start with parallel spins.", "Band gap (SCAN): 2.37 eV, indirect, from Γ to X. The least direct gap is 2.58 eV, at X."]}, "run_times": {"this_calculation": ["VASP, SCAN single point (2 atoms, 4×4×4 k-mesh, spin-polarised, light settings): 27 s on 4 vCPUs (Intel Xeon).", "The learned potential PET-OMat, finite-difference Hessian to precondition DFT's relaxation, 2 runs (2 atoms): 9 to 11 s each on 4 vCPUs (AMD EPYC).", "VASP, SCAN relaxation, 2 runs (2 atoms, 3 steps): 61 s (7×7×7 k-mesh) and 3.0 min (4×4×4 k-mesh) on 4 vCPUs.", "VASP, SCAN single point with band energies (2 atoms, 5×5×5 k-mesh, bands at 60 k-points): 63 s on 4 vCPUs (Intel Xeon).", "Together these used 23 vCPU-minutes."]}}